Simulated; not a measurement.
{"formula": "SmMn4Al8", "space_group": "I4/mmm", "property": "magnetic ordering temperature, exchange couplings and magnons", "method": {"name": "r²SCAN linear response, with a classical Monte Carlo", "program": "Our DFT code and UppASD 6.0.2"}, "notes": ["The spins are turned slightly, with all the electrons free to relax, and the energy is mapped on E = −Σ J e·e over pairs of unit vectors, so a positive J favours parallel spins.", "The Curie–Weiss temperature is much rougher than an ordering temperature, and can have the wrong sign where couplings compete.", "A coupling's neighbours are the number of such pairs that an atom of its first site has, on average.", "The remaining notes are on the crystal's structure and ground state.", "Sm is calculated as trivalent, with its 4f electrons held in the core, so their moment and levels are left out. Its PAW file is pslibrary's, regenerated with an added f projector that was set by agreement with VASP.", "A non-collinear magnetic order, of which none was calculated, may be lower.", "r²SCAN can give a metal moments that are too large, or that the real one lacks, and can choose the wrong order."], "caution": "Some of these results are doubtful; see the notes after them.", "structure": {"cell": {"a": 8.939, "c": 5.104}, "sites": [["Sm", "2a", 0, 0, 0], ["Mn", "8f", 0.25, 0.25, 0.25], ["Al", "8i", 0.3434, 0, 0], ["Al", "8j", 0.2774, 0.5, 0]], "relaxed_in": "r²SCAN", "starting_structure": "a calculated one from the Materials Project"}, "values": {"neel_temperature_without_4f_moments_K": 636, "mean_field_temperature_without_4f_moments_K": 893, "curie_weiss_temperature_without_4f_moments_K": -817, "model_keeps_the_order": true, "magnon_bandwidth_meV": 282, "fastest_magnon_speed_km_per_s": 98, "slowest_magnon_speed_km_per_s": 48, "mean_spins_with_what_they_induce_μB": {"Mn": 2.63}, "chief_couplings": [{"pair": "Mn–Mn", "distance_Å": 2.55, "neighbours": 2, "spins": "opposed", "J_meV": -31.5}, {"pair": "Mn–Mn", "distance_Å": 4.47, "neighbours": 4, "spins": "opposed", "J_meV": -21.1}, {"pair": "Mn–Mn", "distance_Å": 5.1, "neighbours": 2, "spins": "parallel", "J_meV": -43.4}, {"pair": "Mn–Mn", "distance_Å": 5.15, "neighbours": 4, "spins": "parallel", "J_meV": 21.0}, {"pair": "Mn–Mn", "distance_Å": 5.15, "neighbours": 4, "spins": "parallel", "J_meV": -4.4}, {"pair": "Mn–Mn", "distance_Å": 6.32, "neighbours": 2, "spins": "parallel", "J_meV": 11.4}, {"pair": "Mn–Mn", "distance_Å": 6.32, "neighbours": 2, "spins": "parallel", "J_meV": -1.5}, {"pair": "Mn–Mn", "distance_Å": 6.78, "neighbours": 8, "spins": "opposed", "J_meV": -4.3}, {"pair": "Mn–Mn", "distance_Å": 6.82, "neighbours": 2, "spins": "opposed", "J_meV": 5.6}, {"pair": "Mn–Mn", "distance_Å": 6.82, "neighbours": 4, "spins": "opposed", "J_meV": -5.4}, {"pair": "Mn–Mn", "distance_Å": 6.82, "neighbours": 2, "spins": "opposed", "J_meV": -0.4}]}, "ground_state": {"method": "r²SCAN", "program": "our DFT code", "energy_above_hull_meV_per_atom": 0, "magnetic_order_without_4f_moments": "antiferromagnetic"}, "notes_on_the_results": {"notes": ["With all its spins parallel, the crystal lies 14 meV per spin above this order in r²SCAN, which is far less than in the model. So its spins don't follow the model, and none of these values can be relied on.", "In this calculation it is a metal. The 4f spins of Sm are left out, since those electrons are held in the core. So these results are for the other spins alone. In the real crystal the 4f spins couple to those, which can change the order, its temperature and its magnons, most where the other spins' own couplings are weak.", "All of one atom's couplings add up to: Mn +231 meV. In such a sum each counts as positive where it favours this order. The model fades them out between 12 and 24 Å, and each sum is of the faded ones, though the chief couplings are given whole. In the model, parallel spins lie 221 meV per spin above this order, with the structure held.", "In the model this order is stable against every small turn, so no spiral, canting or other order lies lower.", "Couplings that oppose this order cancel 45% of those that favour it. The Monte Carlo's figure is sensitive to errors in that share.", "The magnons are from linear spin-wave theory without anisotropy. The higher magnons would be broadened by the electrons' spin flips.", "The response is on a k-mesh of 250 points, with a smearing of 0.1 eV.", "A metal's distant couplings converge slowly. In our test on 142 metals of up to 16 atoms, by the force theorem, a k-mesh 1.5 times as fine, with the couplings faded out by 36 Å, changed the mean-field temperature by a median 1%. It changed those stiffnesses and magnon speeds that we would give as values by a median 3%, and one in ten by over 14%, and it reversed the order's stability against small turns in 9 of the metals.", "The remaining notes are on the crystal's structure and ground state.", "Against the structure on which the magnetic orders were first compared, the lowest one's relaxation strains the crystal by up to 2.1%."]}, "run_times": {"this_property": ["Our DFT code, r²SCAN single point (26 atoms, 54 k-points, spin-polarised, light settings): 31 s on 4 vCPUs (AMD EPYC).", "Our DFT code, r²SCAN single point with exchange couplings (26 atoms, 250 k-points, spin-polarised): 7.7 min on 16 vCPUs (Intel Xeon).", "UppASD, classical Heisenberg Monte Carlo temperature scan with the model's ground state and spin waves (8 spins and 4,520 couplings per cell, supercells of some thousands of spins): 4.5 min on 4 vCPUs (AMD EPYC).", "Together these used 2.4 vCPU-hours."]}}